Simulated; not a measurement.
{"formula": "Ga4AsP3", "space_group": "P-43m", "property": "point defect", "of": {"defect": "Si on Ga's site"}, "method": {"name": "HSE06 supercell at one k-point, with the atoms held where r²SCAN left them after a search in PBEsol, and corrected for its size", "program": "VASP 6.6.1, with our DFT code for the band gap and the permittivities, and pydefect 0.10.1 for the correction", "known_error": "Twenty donors' levels were 0.13 eV from measured ones on average, but the eight deeper than 0.1 eV were 0.3 off and the worst 1.2."}, "notes": ["Charges from +1 to −1 were calculated, in a supercell of 48 atoms whose images lie 9.5 Å apart. There, at one mean-value k-point, away from Γ, VASP relaxed nine defect structures with PBEsol, and then, with r²SCAN, the best at each charge that the defect held. A relaxation stops, often at its first step in the second functional, once it is predicted to gain under 4 meV more in the first or 8 meV in the second, and that gain is counted. One that runs out of steps may have up to 50 meV left. The size correction (after Kumagai and Oba) uses a static permittivity of 11.8.", "A DX centre isn't ruled out, since the search has missed that deep state of charge −1 in other such donors. Only the nearest neighbours are listed, so longer bonds may be left out.", "A shallow level's depth isn't the hybrid's own, since the model takes its mass and permittivity from the study in r²SCAN.", "The remaining notes are on the crystal's structure and ground state.", "The gap in r²SCAN is typically 20 to 30% too narrow, by our tests."], "values": {"host_band_gap_eV": 1.94, "stable_charges": [1, 0], "transition_levels": [{"charges": "+1/0", "above_valence_band_eV": 1.91, "below_conduction_band_eV": 0.03, "kind": "shallow donor"}]}, "structure": {"cell": {"a": 5.505}, "sites": [["Ga", "4e", 0.2542, 0.2542, 0.2542], ["As", "1a", 0, 0, 0], ["P", "3c", 0, 0.5, 0.5]], "relaxed_in": "r²SCAN", "starting_structure": "an ordered model of a disordered alloy, made by putting other elements into a structure from the Materials Project or the Crystallography Open Database and relaxing it with the learned potential PET-OMat"}, "ground_state": {"method": "r²SCAN", "program": "our DFT code", "energy_above_hull_meV_per_atom": 6, "magnetic_order": "none"}, "notes_on_the_results": {"notes": ["VASP then ran HSE06 on three of the defect's structures and on the perfect cell, with the atoms held. Those are the states that were stable in r²SCAN or might become so, and the hybrid hasn't tested any other charge. The valence-band top is the perfect cell's highest level, moved by r²SCAN's step from its k-point to the true top, and the gap of 1.9 eV is HSE06's by our DFT code.", "As the Fermi level rises through the gap, the defect's charge goes from +1 to 0. (+1/0) is shallow: no deeper state of its electron was found, and a hydrogen-like model with a calculated band mass of 0.34 free-electron masses binds it by roughly 0.033 eV. No negative state was found to be stable in the gap (though the crossing (+1/−1) lies only 0.28 eV inside the conduction band).", "Counting from the valence-band top, the study from r²SCAN's energies, in the same gap, has (+1/0) shallow, about 0.033 eV from the conduction-band bottom by a hydrogen-like model.", "At a charge of +1, it has 3 P at 2.29 Å and 1 As at 2.37 Å, where Ga had 3 P at 2.37 Å and 1 As at 2.42 Å."]}, "run_times": {"this_property": ["Our DFT code, r²SCAN single point (8 atoms, 54 k-points): 8 s on 4 vCPUs (AMD EPYC).", "Our DFT code, HSE06 single point with band energies (8 atoms, 54 k-points, bands at 1 k-point): 14 s on 16 vCPUs (AMD EPYC).", "Our DFT code, r²SCAN single point with band energies (8 atoms, 108 k-points, bands at 4 k-points): 9 s on 4 vCPUs (AMD EPYC).", "Our DFT code, r²SCAN DFPT Γ-point phonons, permittivity and Born charges with their ground state (8 atoms, 5×5×5 k-mesh, 7×7×7 k-mesh for the density and further k-points of its own for the field's response): 32 s on 16 vCPUs (AMD EPYC).", "pydefect, finite-size charge corrections, 10 runs: 2 to 3 s each on 4 vCPUs (AMD EPYC), summing to 22 s.", "Its runs, timed or not, include those on the perfect crystal, and the semilocal search for the defect's structures."]}}